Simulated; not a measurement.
{"formula": "Ag3AsS3", "space_group": "R3c", "property": "surface energy and band edges", "of": {"face": "(0 1 -1 2)", "terminations": ["Ag, with As at 0.74 Å beneath it as cut", "Ag, with S at 0.63 Å beneath it as cut"]}, "method": {"name": "r²SCAN on a slab", "program": "dft"}, "notes": ["The cut breaks 5.4 Ag–S (2.44 to 2.45 Å) bonds per nm², for the two new faces together.", "The slab's two sides differ, so its energy and stress are their means, and any pair of numbers is in the order of the terminations.", "The slab is bare and stoichiometric. A learned potential (PET-OMat) chose its cut.", "The remaining notes are on the crystal's structure and ground state.", "r²SCAN puts Cu's and Ag's filled d levels too high, so such a compound's gap is typically 0.6 to 1.1 eV too narrow, and can close."], "caution": "Some of these results are doubtful; see the notes after them.", "values": {"mean_surface_energy_J_per_m2": null, "ionisation_energy_eV": null, "electron_affinity_eV": null}, "structure": {"cell": {"a": 10.733, "c": 9.138}, "sites": [["Ag", "18b", 0.0374, 0.4135, 0], ["As", "6a", 0, 0, 0.1167], ["S", "18b", 0.2155, 0.0996, 0.9971]], "relaxed_in": "r²SCAN", "starting_structure": "a measured one from the Crystallography Open Database", "slab": {"atoms": 70, "thickness_A": 20.5, "surface_cell": {"a": 6.9, "b": 10.73, "gamma": 90.0}}}, "ground_state": {"method": "r²SCAN", "program": "dft", "energy_above_hull_meV_per_atom": 0, "magnetic_order": "none"}, "notes_on_the_results": {"notes": ["As cut, the slab has an electric field inside, from a polar cut or from charge that passes between its sides, and it wasn't relaxed. Another termination of this face needn't have one. Such a field tilts a slab's levels, and makes its energy depend on its thickness. So its figures are unreliable, and none is given as a value."], "on_the_method": {"known_error": "None applies, since it gives no value."}}, "run_times": {"this_property": ["The learned potential PET-OMat, first guess at the structure, which DFT may not use (14 atoms): 12 s on 4 vCPUs (AMD EPYC).", "The learned potential PET-OMat, screening and relaxations of candidate slabs, 5 runs (at most 128 atoms): from 62 s (1 face) to 5.9 min (12 faces) on 16 vCPUs, summing to 13 min.", "r²SCAN single point, 9 runs: from 23 s (84 atoms, 4 k-points, cell with vacuum) to 6.0 min (84 atoms, 32 k-points, cell with vacuum) on 16 vCPUs (AMD EPYC), summing to 17 min.", "r²SCAN single point, 7 runs: from 13 s (14 atoms, 32 k-points) to 1.8 min (28 atoms, 9 k-points, cell with vacuum) on 4 vCPUs (AMD EPYC), summing to 5.0 min.", "r²SCAN relaxation in a fixed cell, 2 runs (6 k-points, cell with vacuum): 33 s (28 atoms, 8 steps) and 96 s (56 atoms, 7 steps) on 16 vCPUs (AMD EPYC).", "r²SCAN single point with band energies, 2 runs (14 atoms, bands at 1 k-point): 9 s (3×3×3 k-mesh) and 13 s (54 k-points) on 4 vCPUs (AMD EPYC).", "HSE06 single point with band energies (14 atoms, 54 k-points, bands at 4 k-points): 67 s on 16 vCPUs (AMD EPYC).", "Together these used 9.4 vCPU-hours.", "These runs were for 6 cuts of its faces together."]}}